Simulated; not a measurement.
{"series": "Ions by the loss of CF3 from M(CF3)2, in the gas", "what_changes": "the central atom, M", "about": "These values are gathered from the members' own records, and the series may have further members that aren't given here. A pair of members is compared in the methods that have both. The methods disagree on it if two put it in opposite orders, each by more than any stated margin, and it's otherwise too close to tell if one is within that margin. Signs are counted likewise. A percentage is null where the mean size is within the margin. Agreement between methods doesn't show that they're right.", "quantities": [{"quantity": "the threshold at 0 K of dissociative attachment, with the electron on what is lost, in eV", "methods_and_checks": ["A threshold is the least energy that an electron has to bring for the parts at rest, with no barrier or resonance calculated, and a negative one means that the step gives out energy. Single points in PySCF, in a triple-zeta basis with diffuse functions (quadruple zeta for CCSD(T)), on ωB97X-D3(BJ) structures, with a shared spin–orbit shift and, unless the value is vertical, zero-point energy. A member may never have been made. Each ion has the lowest form that any start reached. Other isomers weren't searched for, and may lie lower. Thresholds of attachment aren't checked against measurements."], "members": [{"member": "e⁻ + Mg(CF3)2 → Mg(CF3) + CF3⁻", "ωB97M-V": 1.04, "PBE0-D3(BJ)": 1.03, "r²SCAN-D4": 0.95, "B2GP-PLYP-D3(BJ)": 1.02}, {"member": "e⁻ + La(CF3)2 → La(CF3) + CF3⁻", "note": "La(CF3)2 has 2 further La–F contacts at a bonding distance (2.42, 2.43 Å). La(CF3) has 1 further La–F contact at a bonding distance (2.47 Å). In ωB97M-V, La(CF3) is a mixture of spins (⟨S²⟩ is 0.41, against 0.00 for a pure singlet), and no energy is corrected for that.", "ωB97M-V": 1.65, "PBE0-D3(BJ)": 1.64, "r²SCAN-D4": 1.72, "B2GP-PLYP-D3(BJ)": 1.69}, {"member": "e⁻ + Zn(CF3)2 → Zn(CF3) + CF3⁻", "ωB97M-V": 1.27, "PBE0-D3(BJ)": 1.35, "r²SCAN-D4": 1.3, "B2GP-PLYP-D3(BJ)": 1.31}, {"member": "e⁻ + B(CF3)2 → B(CF3) + CF3⁻", "ωB97M-V": 1.4, "PBE0-D3(BJ)": 1.96, "r²SCAN-D4": 2.05, "B2GP-PLYP-D3(BJ)": 1.65, "CCSD(T)": 1.35}, {"member": "e⁻ + Al(CF3)2 → Al(CF3) + CF3⁻", "ωB97M-V": -0.31, "PBE0-D3(BJ)": 0.14, "r²SCAN-D4": 0.25, "B2GP-PLYP-D3(BJ)": -0.08, "CCSD(T)": -0.21}, {"member": "e⁻ + Ga(CF3)2 → Ga(CF3) + CF3⁻", "ωB97M-V": -0.7, "PBE0-D3(BJ)": -0.38, "r²SCAN-D4": -0.3, "B2GP-PLYP-D3(BJ)": -0.57}, {"member": "e⁻ + In(CF3)2 → In(CF3) + CF3⁻", "ωB97M-V": -0.91, "PBE0-D3(BJ)": -0.66, "r²SCAN-D4": -0.59, "B2GP-PLYP-D3(BJ)": -0.92}, {"member": "e⁻ + Si(CF3)2 → Si(CF3) + CF3⁻", "ωB97M-V": 1.25, "PBE0-D3(BJ)": 1.27, "r²SCAN-D4": 1.23, "B2GP-PLYP-D3(BJ)": 1.21, "CCSD(T)": 1.21}, {"member": "e⁻ + P(CF3)2 → P(CF3) + CF3⁻", "ωB97M-V": 1.04, "PBE0-D3(BJ)": 1.17, "r²SCAN-D4": 1.14, "B2GP-PLYP-D3(BJ)": 1.01, "CCSD(T)": 0.98}, {"member": "e⁻ + As(CF3)2 → As(CF3) + CF3⁻", "ωB97M-V": 0.7, "PBE0-D3(BJ)": 0.88, "r²SCAN-D4": 0.87, "B2GP-PLYP-D3(BJ)": 0.72, "CCSD(T)": 0.65}, {"member": "e⁻ + Sb(CF3)2 → Sb(CF3) + CF3⁻", "ωB97M-V": 0.41, "PBE0-D3(BJ)": 0.58, "r²SCAN-D4": 0.54, "B2GP-PLYP-D3(BJ)": 0.44, "CCSD(T)": 0.35}, {"member": "e⁻ + Se(CF3)2 → Se(CF3) + CF3⁻", "ωB97M-V": 0.88, "PBE0-D3(BJ)": 1.09, "r²SCAN-D4": 1.07, "B2GP-PLYP-D3(BJ)": 0.93, "CCSD(T)": 0.93}, {"member": "e⁻ + Te(CF3)2 → Te(CF3) + CF3⁻", "ωB97M-V": 0.35, "PBE0-D3(BJ)": 0.58, "r²SCAN-D4": 0.53, "B2GP-PLYP-D3(BJ)": 0.41, "CCSD(T)": 0.38}], "agreement": {"margin": 0.05, "all methods": {"on_each_member's_sign": {"agree": 12, "disagree": 1}, "on_each_pair's_order": {"agree": 72, "disagree": 2, "too_close_to_tell": 4}}, "PBE0-D3(BJ) against ωB97M-V": {"on_each_member's_sign": {"agree": 12, "disagree": 1}, "on_each_pair's_order": {"agree": 73, "disagree": 2, "too_close_to_tell": 3}, "mean_difference": 0.198, "mean_absolute_difference_as_percent_of_the_mean_size": 22.0, "mean_absolute_difference_in_changes_between_members_as_percent_of_their_mean_size": 21.0}, "r²SCAN-D4 against ωB97M-V": {"on_each_member's_sign": {"agree": 12, "disagree": 1}, "on_each_pair's_order": {"agree": 73, "disagree": 2, "too_close_to_tell": 3}, "mean_difference": 0.207, "mean_absolute_difference_as_percent_of_the_mean_size": 24.4, "mean_absolute_difference_in_changes_between_members_as_percent_of_their_mean_size": 26.9}, "B2GP-PLYP-D3(BJ) against ωB97M-V": {"on_each_member's_sign": {"agree": 13, "disagree": 0}, "on_each_pair's_order": {"agree": 74, "disagree": 0, "too_close_to_tell": 4}, "mean_difference": 0.0577, "mean_absolute_difference_as_percent_of_the_mean_size": 8.0, "mean_absolute_difference_in_changes_between_members_as_percent_of_their_mean_size": 10.7}, "CCSD(T) against ωB97M-V": {"on_each_member's_sign": {"agree": 8, "disagree": 0}, "on_each_pair's_order": {"agree": 26, "disagree": 0, "too_close_to_tell": 2}, "mean_difference": -0.01, "mean_absolute_difference_as_percent_of_the_mean_size": 6.9, "mean_absolute_difference_in_changes_between_members_as_percent_of_their_mean_size": 10.4}}}, {"quantity": "the threshold at 0 K of dissociative ionisation, in eV", "methods_and_checks": ["A threshold is the least energy that an electron has to bring for the parts at rest, with no barrier or resonance calculated, and a negative one means that the step gives out energy. Single points in PySCF, in a triple-zeta basis with diffuse functions (quadruple zeta for CCSD(T)), on ωB97X-D3(BJ) structures, with a shared spin–orbit shift and, unless the value is vertical, zero-point energy. A member may never have been made. Each ion has the lowest form that any start reached. Other isomers weren't searched for, and may lie lower. The check that follows covers only the members that are marked as within it. On 16 measured thresholds of dissociative ionisation (of halomethanes, three hydrides and three carbonyls), ωB97M-V is off by a mean of 0.25 eV (2.1%), which passes the limit of 3% that was set beforehand, as do its trends."], "members": [{"member": "e⁻ + Mg(CF3)2 → Mg(CF3)⁺ + CF3 + 2 e⁻", "ωB97M-V": 10.33, "PBE0-D3(BJ)": 10.08, "r²SCAN-D4": 10.01, "B2GP-PLYP-D3(BJ)": 10.24}, {"member": "e⁻ + La(CF3)2 → La(CF3)⁺ (rearranged) + CF3 + 2 e⁻", "note": "La(CF3)2 has 2 further La–F contacts at a bonding distance (2.42, 2.43 Å). La(CF3)⁺ has 2 stretched or broken C–F bonds (2.74, 3.86 Å) and 1 new La–F contact at a bonding distance (2.08 Å). So this value isn't comparable with an intact ion's.", "ωB97M-V": 6.92, "PBE0-D3(BJ)": 6.82, "r²SCAN-D4": 6.82, "B2GP-PLYP-D3(BJ)": 6.77}, {"member": "e⁻ + Zn(CF3)2 → Zn(CF3)⁺ + CF3 + 2 e⁻", "ωB97M-V": 11.31, "PBE0-D3(BJ)": 11.02, "r²SCAN-D4": 11.06, "B2GP-PLYP-D3(BJ)": 11.19}, {"member": "e⁻ + B(CF3)2 → B(CF3)⁺ + CF3 + 2 e⁻", "ωB97M-V": 13.4, "PBE0-D3(BJ)": 13.36, "r²SCAN-D4": 13.26, "B2GP-PLYP-D3(BJ)": 13.37, "CCSD(T)": 13.4}, {"member": "e⁻ + Al(CF3)2 → Al(CF3)⁺ + CF3 + 2 e⁻", "ωB97M-V": 10.15, "PBE0-D3(BJ)": 10.12, "r²SCAN-D4": 10.16, "B2GP-PLYP-D3(BJ)": 10.21, "CCSD(T)": 10.37}, {"member": "e⁻ + Ga(CF3)2 → Ga(CF3)⁺ + CF3 + 2 e⁻", "ωB97M-V": 9.65, "PBE0-D3(BJ)": 9.47, "r²SCAN-D4": 9.57, "B2GP-PLYP-D3(BJ)": 9.58}, {"member": "e⁻ + In(CF3)2 → In(CF3)⁺ + CF3 + 2 e⁻", "ωB97M-V": 9.03, "PBE0-D3(BJ)": 8.74, "r²SCAN-D4": 8.81, "B2GP-PLYP-D3(BJ)": 8.76}, {"member": "e⁻ + Si(CF3)2 → Si(CF3)⁺ (rearranged) + CF3 + 2 e⁻", "note": "Si(CF3)⁺ has 1 stretched or broken C–F bond (2.72 Å) and 1 new Si–F contact at a bonding distance (1.57 Å). So this value isn't comparable with an intact ion's.", "ωB97M-V": 9.46, "PBE0-D3(BJ)": 9.56, "r²SCAN-D4": 9.49, "B2GP-PLYP-D3(BJ)": 9.41, "CCSD(T)": 9.55}, {"member": "e⁻ + P(CF3)2 → P(CF3)⁺ (rearranged) + CF3 + 2 e⁻", "note": "P(CF3)⁺ has 1 stretched or broken C–F bond (2.51 Å) and 1 new P–F contact at a bonding distance (1.55 Å). So this value isn't comparable with an intact ion's.", "ωB97M-V": 10.85, "PBE0-D3(BJ)": 10.85, "r²SCAN-D4": 10.75, "B2GP-PLYP-D3(BJ)": 10.84, "CCSD(T)": 11.05}, {"member": "e⁻ + As(CF3)2 → As(CF3)⁺ (rearranged) + CF3 + 2 e⁻", "note": "As(CF3)⁺ has 1 stretched or broken C–F bond (2.64 Å) and 1 new As–F contact at a bonding distance (1.70 Å). So this value isn't comparable with an intact ion's.", "ωB97M-V": 11.09, "PBE0-D3(BJ)": 11.0, "r²SCAN-D4": 10.88, "B2GP-PLYP-D3(BJ)": 10.99, "CCSD(T)": 11.14}, {"member": "e⁻ + Sb(CF3)2 → Sb(CF3)⁺ + CF3 + 2 e⁻", "ωB97M-V": 11.22, "PBE0-D3(BJ)": 11.14, "r²SCAN-D4": 11.09, "B2GP-PLYP-D3(BJ)": 11.13, "CCSD(T)": 11.21}, {"member": "e⁻ + Se(CF3)2 → Se(CF3)⁺ + CF3 + 2 e⁻", "ωB97M-V": 12.67, "PBE0-D3(BJ)": 12.47, "r²SCAN-D4": 12.45, "B2GP-PLYP-D3(BJ)": 12.51, "CCSD(T)": 12.65}, {"member": "e⁻ + Te(CF3)2 → Te(CF3)⁺ + CF3 + 2 e⁻", "ωB97M-V": 11.46, "PBE0-D3(BJ)": 11.25, "r²SCAN-D4": 11.19, "B2GP-PLYP-D3(BJ)": 11.28, "CCSD(T)": 11.37}], "agreement": {"margin": 0.05, "all methods": {"on_each_member's_sign": {"agree": 13, "disagree": 0}, "on_each_pair's_order": {"agree": 74, "disagree": 3, "too_close_to_tell": 1}}, "PBE0-D3(BJ) against ωB97M-V": {"on_each_member's_sign": {"agree": 13, "disagree": 0}, "on_each_pair's_order": {"agree": 74, "disagree": 2, "too_close_to_tell": 2}, "mean_difference": -0.128, "mean_absolute_difference_as_percent_of_the_mean_size": 1.4, "mean_absolute_difference_in_changes_between_members_as_percent_of_their_mean_size": 7.6}, "r²SCAN-D4 against ωB97M-V": {"on_each_member's_sign": {"agree": 13, "disagree": 0}, "on_each_pair's_order": {"agree": 76, "disagree": 1, "too_close_to_tell": 1}, "mean_difference": -0.154, "mean_absolute_difference_as_percent_of_the_mean_size": 1.5, "mean_absolute_difference_in_changes_between_members_as_percent_of_their_mean_size": 6.7}, "B2GP-PLYP-D3(BJ) against ωB97M-V": {"on_each_member's_sign": {"agree": 13, "disagree": 0}, "on_each_pair's_order": {"agree": 77, "disagree": 0, "too_close_to_tell": 1}, "mean_difference": -0.0969, "mean_absolute_difference_as_percent_of_the_mean_size": 1.0, "mean_absolute_difference_in_changes_between_members_as_percent_of_their_mean_size": 5.2}, "CCSD(T) against ωB97M-V": {"on_each_member's_sign": {"agree": 8, "disagree": 0}, "on_each_pair's_order": {"agree": 28, "disagree": 0}, "mean_difference": 0.055, "mean_absolute_difference_as_percent_of_the_mean_size": 0.8, "mean_absolute_difference_in_changes_between_members_as_percent_of_their_mean_size": 8.6}}}, {"quantity": "the threshold at 0 K of dissociative attachment, with the electron on what remains, in eV", "methods_and_checks": ["A threshold is the least energy that an electron has to bring for the parts at rest, with no barrier or resonance calculated, and a negative one means that the step gives out energy. Single points in PySCF, in a triple-zeta basis with diffuse functions (quadruple zeta for CCSD(T)), on ωB97X-D3(BJ) structures, with a shared spin–orbit shift and, unless the value is vertical, zero-point energy. A member may never have been made. Each ion has the lowest form that any start reached. Other isomers weren't searched for, and may lie lower. Thresholds of attachment aren't checked against measurements."], "members": [{"member": "e⁻ + Mg(CF3)2 → Mg(CF3)⁻ + CF3", "ωB97M-V": 1.26, "PBE0-D3(BJ)": 1.04, "r²SCAN-D4": 1.04, "B2GP-PLYP-D3(BJ)": 1.18}, {"member": "e⁻ + La(CF3)2 → La(CF3)⁻ (rearranged) + CF3", "note": "La(CF3)2 has 2 further La–F contacts at a bonding distance (2.42, 2.43 Å). La(CF3)⁻ has 1 stretched or broken C–F bond (4.03 Å). So this value isn't comparable with an intact ion's. ωB97M-V lies 0.32 eV outside the other functionals' range for this value, so the main value is unsure. In smaller compounds of transition metals where it did so, CCSD(T) usually lay towards the others.", "ωB97M-V": 1.06, "PBE0-D3(BJ)": 0.41, "r²SCAN-D4": 0.49, "B2GP-PLYP-D3(BJ)": 0.73}, {"member": "e⁻ + Zn(CF3)2 → Zn(CF3)⁻ + CF3", "ωB97M-V": 1.32, "PBE0-D3(BJ)": 1.21, "r²SCAN-D4": 1.19, "B2GP-PLYP-D3(BJ)": 1.23}, {"member": "e⁻ + B(CF3)2 → B(CF3)⁻ + CF3", "ωB97M-V": 2.23, "PBE0-D3(BJ)": 2.24, "r²SCAN-D4": 2.16, "B2GP-PLYP-D3(BJ)": 2.27, "CCSD(T)": 2.15}, {"member": "e⁻ + Al(CF3)2 → Al(CF3)⁻ + CF3", "ωB97M-V": 1.02, "PBE0-D3(BJ)": 0.87, "r²SCAN-D4": 0.88, "B2GP-PLYP-D3(BJ)": 0.96, "CCSD(T)": 0.88}, {"member": "e⁻ + Ga(CF3)2 → Ga(CF3)⁻ + CF3", "ωB97M-V": 0.56, "PBE0-D3(BJ)": 0.45, "r²SCAN-D4": 0.43, "B2GP-PLYP-D3(BJ)": 0.5}, {"member": "e⁻ + In(CF3)2 → In(CF3)⁻ + CF3", "ωB97M-V": 0.16, "PBE0-D3(BJ)": 0.03, "r²SCAN-D4": 0.0, "B2GP-PLYP-D3(BJ)": 0.0}, {"member": "e⁻ + Si(CF3)2 → Si(CF3)⁻ + CF3", "ωB97M-V": 1.33, "PBE0-D3(BJ)": 0.83, "r²SCAN-D4": 0.68, "B2GP-PLYP-D3(BJ)": 1.05, "CCSD(T)": 1.08}, {"member": "e⁻ + P(CF3)2 → P(CF3)⁻ + CF3", "ωB97M-V": 1.0, "PBE0-D3(BJ)": 0.9, "r²SCAN-D4": 0.84, "B2GP-PLYP-D3(BJ)": 0.9, "CCSD(T)": 0.93}, {"member": "e⁻ + As(CF3)2 → As(CF3)⁻ + CF3", "ωB97M-V": 0.76, "PBE0-D3(BJ)": 0.69, "r²SCAN-D4": 0.64, "B2GP-PLYP-D3(BJ)": 0.68, "CCSD(T)": 0.68}, {"member": "e⁻ + Sb(CF3)2 → Sb(CF3)⁻ + CF3", "ωB97M-V": 0.37, "PBE0-D3(BJ)": 0.3, "r²SCAN-D4": 0.26, "B2GP-PLYP-D3(BJ)": 0.31, "CCSD(T)": 0.3}, {"member": "e⁻ + Se(CF3)2 → Se(CF3)⁻ + CF3", "ωB97M-V": -0.19, "PBE0-D3(BJ)": -0.26, "r²SCAN-D4": -0.32, "B2GP-PLYP-D3(BJ)": -0.32, "CCSD(T)": -0.26}, {"member": "e⁻ + Te(CF3)2 → Te(CF3)⁻ + CF3", "ωB97M-V": -0.42, "PBE0-D3(BJ)": -0.47, "r²SCAN-D4": -0.52, "B2GP-PLYP-D3(BJ)": -0.5, "CCSD(T)": -0.49}], "agreement": {"margin": 0.05, "all methods": {"on_each_member's_sign": {"agree": 12, "disagree": 0, "too_close_to_tell": 1}, "on_each_pair's_order": {"agree": 67, "disagree": 5, "too_close_to_tell": 6}}, "PBE0-D3(BJ) against ωB97M-V": {"on_each_member's_sign": {"agree": 12, "disagree": 0, "too_close_to_tell": 1}, "on_each_pair's_order": {"agree": 69, "disagree": 4, "too_close_to_tell": 5}, "mean_difference": -0.171, "mean_absolute_difference_as_percent_of_the_mean_size": 19.2, "mean_absolute_difference_in_changes_between_members_as_percent_of_their_mean_size": 22.4}, "r²SCAN-D4 against ωB97M-V": {"on_each_member's_sign": {"agree": 12, "disagree": 0, "too_close_to_tell": 1}, "on_each_pair's_order": {"agree": 69, "disagree": 5, "too_close_to_tell": 4}, "mean_difference": -0.207, "mean_absolute_difference_as_percent_of_the_mean_size": 23.0, "mean_absolute_difference_in_changes_between_members_as_percent_of_their_mean_size": 20.1}, "B2GP-PLYP-D3(BJ) against ωB97M-V": {"on_each_member's_sign": {"agree": 12, "disagree": 0, "too_close_to_tell": 1}, "on_each_pair's_order": {"agree": 71, "disagree": 2, "too_close_to_tell": 5}, "mean_difference": -0.113, "mean_absolute_difference_as_percent_of_the_mean_size": 13.3, "mean_absolute_difference_in_changes_between_members_as_percent_of_their_mean_size": 12.4}, "CCSD(T) against ωB97M-V": {"on_each_member's_sign": {"agree": 8, "disagree": 0}, "on_each_pair's_order": {"agree": 27, "disagree": 0, "too_close_to_tell": 1}, "mean_difference": -0.104, "mean_absolute_difference_as_percent_of_the_mean_size": 11.3, "mean_absolute_difference_in_changes_between_members_as_percent_of_their_mean_size": 5.8}}}]}